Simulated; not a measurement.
{"formula": "LuPtBi", "space_group": "F-43m", "property": "sound speeds, the Debye temperature, and rough estimates of the thermal conductivity", "method": {"name": "Christoffel's equation for sound, starting from the crystal as relaxed in SCAN", "program": "VASP 6.6.1", "run_in": "SCAN", "by_quantity": ["Debye temperature, longitudinal speed of sound, transverse speed of sound: SCAN, from the elastic constants"], "in_general": "The elastic constants, from strained cells in the ground state's own method, give the speeds and the Debye temperature. Cahill's model gives the conductivity of a glass, and Slack's formula a rough one for the crystal, with no scattering calculated and the anharmonicity guessed from Poisson's ratio. In our test on 51 measured crystals, with r²SCAN's elastic constants, Slack's was typically off by a factor of 2.6, either way. The ground state's own program gives the stresses. Our own scripts fit the elastic constants to them, and apply the published formulas."}, "values": {"longitudinal_sound_speed_of_a_polycrystal_in_km/s": 3.69, "shear_sound_speed_of_a_polycrystal_in_km/s": 1.99, "Debye_mean_of_the_sound_speeds_in_km/s": 2.22, "highest_sound_speed_in_any_direction_in_km/s": 3.7, "lowest_sound_speed_in_any_direction_in_km/s": 1.96, "acoustic_impedance_of_a_polycrystal_in_MRayl": 50.0, "Debye_temperature_from_the_elastic_constants_in_K": 230, "least_lattice_thermal_conductivity_at_300_K_by_Cahill's_model_in_W/(m_K)": 0.5, "lattice_thermal_conductivity_at_300_K_by_Slack's_formula_in_W/(m_K)": null}, "structure": {"cell": {"a": 6.567}, "sites": [["Lu", "4a", 0, 0, 0], ["Pt", "4c", 0.25, 0.25, 0.25], ["Bi", "4b", 0.5, 0.5, 0.5]], "relaxed_in": "SCAN", "starting_structure": "a calculated one from the Materials Project"}, "notes_on_the_results": {"notes": ["Sound, from the elastic constants by VASP's SCAN: in a polycrystal 3.69 km/s lengthwise and 1.99 in shear, from a bulk modulus of 113 GPa, a shear modulus of 53.8 GPa and a density of 13.58 g/cm³. Its acoustic impedance is 50.0 MRayl.", "The three waves' speeds in km/s are 3.67, 2.01 and 2.01 along a. Over all directions they range from 1.96 to 3.70.", "Debye temperature: 230 K, from a mean speed of 2.22 km/s, which is over the single crystal's directions and weights the slowest waves most.", "Cahill's model gives 0.50 W/(m K) at 300 K for the conductivity that its lattice would have as a glass, which is roughly the least that it could have.", "In SCAN it is a metal, whose electrons carry and scatter heat, so Slack's estimate is left out."]}, "run_times": {"this_calculation": ["The learned potential PET-OMat, finite-difference Hessian to precondition DFT's relaxation, 2 runs (3 atoms): 9 s each on 4 vCPUs (AMD EPYC).", "VASP, SCAN relaxation in a fixed cell for the elastic constants, 2 runs (3 atoms, 16×16×16 k-mesh, 3 steps): 18 to 80 min each on 16 vCPUs (AMD EPYC).", "Together these used 26 vCPU-hours."]}}